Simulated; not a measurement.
{"formula": "ScV2Pt9", "space_group": "P4/mmm", "property": "magnetic ground state among collinear orders", "method": {"name": "r²SCAN", "program": "dft", "known_error": "On metals of V to Ni other than oxides and halides in our tests, it told rightly whether a magnet has a net moment or is an antiferromagnet in 82 of 96, made strong magnets' net moments 14% too large on average, and gave moments to 13 of 22 that have no magnetic order. Its competing phases and elements may have used any of our builds. Put on one zero, their energies agreed within 0.13 meV per atom in nine of ten, but about one magnetic run in fifty ended in another state."}, "notes": ["The moments are spins alone, and a site's is that within a sphere whose radius is about 0.4 of its atom's shortest bond.", "A label such as Pt1 counts that element's sites, in the structure's order.", "The values with spin–orbit coupling rest on a further run, with no atom moved and the spins started along c. All the others leave it out.", "The polarisation is averaged over about 0.1 eV.", "Moments that are too large can reverse the polarisation's sign, as they do in iron.", "In our tests r²SCAN made most magnetic metals' net moments too large, a few by over half. A weak moment can be several times too large, and even a large one may not be real."], "caution": "Some of these results are doubtful; see the notes after them.", "values": {"magnetic_order": "ferromagnetic", "kind_of_order_is_decided_in_this_method": false, "net_moment_μB_per_formula_unit": 2.45, "magnetisation_T": 0.16, "site_moments_μB": {"V": 1.58, "Pt1": -0.08, "Pt2": -0.12, "Pt3": -0.11, "Pt4": -0.08}, "spin_polarisation_at_fermi_level_percent": 52, "with_spin_orbit": {"sizes_of_spin_moments_μB": {"V": 1.57}, "net_spin_moment_μB_per_formula_unit": 2.4}, "without_it_on_the_same_k_points": {"sizes_of_spin_moments_μB": {"V": 1.58}, "net_spin_moment_μB_per_formula_unit": 2.27}, "list_of_orders": [{"order": "spins opposed in all of the V–V pairs at 3.89 Å, none at 3.92 Å and all at 7.90 Å", "energy_meV_per_magnetic_atom": -0.2}, {"order": "parallel spins", "energy_meV_per_magnetic_atom": 0}, {"order": "spins opposed in none of the V–V pairs at 3.89 Å, none at 3.92 Å and all at 7.90 Å", "energy_meV_per_magnetic_atom": 2.4}, {"order": "spins opposed in all of the V–V pairs at 3.89 Å, none at 3.92 Å and none at 7.90 Å", "energy_meV_per_magnetic_atom": 7.6}]}, "structure": {"cell": {"a": 3.922, "c": 11.795}, "sites": [["Sc", "1a", 0, 0, 0], ["V", "2g", 0, 0, 0.335], ["Pt", "1c", 0.5, 0.5, 0], ["Pt", "2e", 0, 0.5, 0.5], ["Pt", "2h", 0.5, 0.5, 0.3362], ["Pt", "4i", 0, 0.5, 0.173]], "relaxed_in": "r²SCAN", "starting_structure": "a calculated one from the Alexandria database"}, "ground_state": {"method": "r²SCAN", "program": "dft", "energy_above_hull_meV_per_atom": 5}, "notes_on_the_results": {"notes": ["By their coarse meshes of k-points, the list's energies can be several meV off.", "The magnetic order is undecided, since the lowest states are too close to rank with confidence. One of them has opposed spins and no net moment, and the values are for another.", "This is the lowest state found from 14 collinear starts. The list's distances and energies, per V, are from rougher runs with fewer k-points, on the structure relaxed from parallel spins. With the two compared states relaxed and with the full k-points, the best other state lies 1.7 meV per V higher. The list leaves out further states, from +29 up."]}}